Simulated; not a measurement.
{"material": "amorphous Ta₅₇Zr₄₃ oxide", "nominal_atomic_percent": {"O": 69.56, "Ta": 17.35, "Zr": 13.09}, "how_its_cells_were_made": "The learned potential PET-MAD-S 1.6 cooled 6 melts of about 101 atoms (starting temperature 4000 to 4500 K) at 89 to 98 K/ps, with its pressure corrected to DFT's, to 45% of their starting temperature, and then to 300 K in a few ps. VASP, in r²SCAN+rVV10 without spin, then relaxed each glass's atoms and volume at 0 K. Springs kept the hot anions from pairing. So fast a quench leaves more disorder than a real glass has, and the composition may really crystallise or unmix.", "cell": "Number 5 of 6. One cell's values scatter about the glass's.", "atoms_in_the_cell": {"O": 71, "Ta": 18, "Zr": 13}, "structure": {"method": "A learned potential's quench, last relaxed in r²SCAN+rVV10 by our DFT code.", "cubic_cell_side_angstrom": 10.994, "positions_angstrom": {"O": [[2.86, 10.5, 2.72], [0.28, 2.3, 6.24], [7.23, 9.11, 10.58], [9.58, 1.7, 3.78], [6.46, 5.83, 1.88], [7.47, 9.05, 7.98], [10.72, 1.84, 1.54], [4.12, 1.99, 10.26], [4.81, 5.97, 4.19], [2.25, 3.24, 0.68], [0.11, 6.38, 5.66], [3.02, 0.3, 5.52], [2.09, 7.28, 3.85], [7.84, 1.92, 0.75], [1.6, 0.63, 0.52], [5.52, 2.59, 5.55], [3.32, 5.89, 6.69], [0.55, 9.61, 2.63], [3.46, 3.7, 4.2], [10.0, 8.39, 8.23], [5.05, 7.9, 1.56], [0.95, 9.18, 5.44], [8.98, 7.82, 5.69], [8.13, 3.9, 8.94], [9.19, 10.35, 1.64], [1.31, 9.74, 9.67], [8.5, 7.53, 1.44], [9.74, 10.02, 6.26], [8.68, 4.6, 0.62], [0.73, 0.66, 4.31], [7.89, 0.28, 5.0], [2.8, 3.12, 6.72], [8.82, 1.5, 7.28], [4.55, 8.83, 3.66], [7.17, 6.55, 10.17], [1.7, 5.09, 2.3], [1.67, 1.78, 9.31], [7.96, 6.5, 7.89], [10.04, 2.53, 9.89], [2.24, 2.07, 2.9], [5.09, 0.48, 3.39], [9.85, 8.84, 10.54], [2.26, 7.01, 9.73], [3.88, 10.0, 0.36], [9.83, 6.53, 9.81], [4.85, 6.53, 9.13], [3.77, 5.35, 1.01], [5.81, 10.73, 6.18], [0.98, 4.2, 4.65], [6.55, 1.84, 9.35], [4.91, 3.8, 8.04], [8.62, 0.17, 9.93], [3.69, 0.92, 8.08], [9.02, 4.43, 5.94], [2.55, 4.39, 9.42], [0.7, 7.35, 0.51], [9.3, 4.26, 3.02], [7.63, 6.25, 3.85], [5.83, 0.49, 0.8], [3.8, 9.47, 8.54], [3.55, 8.75, 6.18], [4.89, 2.98, 1.75], [7.2, 2.36, 3.27], [6.73, 9.69, 2.19], [1.23, 7.74, 7.71], [0.22, 4.34, 0.02], [10.87, 4.64, 8.34], [10.33, 6.66, 2.85], [5.89, 4.27, 10.55], [6.19, 5.32, 6.51], [6.52, 8.04, 5.12]], "Ta": [[9.66, 4.69, 9.84], [8.4, 5.8, 2.1], [10.74, 8.23, 6.43], [5.8, 2.42, 0.07], [0.83, 5.95, 3.77], [3.26, 3.69, 2.28], [3.32, 2.94, 8.59], [7.66, 10.63, 0.64], [8.92, 2.57, 2.34], [1.15, 0.39, 2.43], [8.41, 1.78, 9.05], [0.74, 2.35, 10.89], [8.28, 8.01, 9.37], [4.09, 10.5, 6.86], [6.29, 1.29, 4.52], [5.81, 7.24, 3.45], [4.85, 10.02, 2.0], [0.51, 8.1, 9.6]], "Zr": [[9.89, 0.89, 5.58], [1.93, 5.52, 0.12], [10.87, 4.32, 6.42], [2.0, 2.2, 5.0], [7.92, 6.07, 5.86], [6.43, 5.2, 8.62], [2.96, 10.94, 9.89], [5.36, 6.42, 0.23], [4.44, 4.45, 5.9], [7.63, 9.46, 6.06], [2.61, 9.18, 4.34], [10.25, 8.48, 1.52], [3.32, 7.38, 7.95]]}}, "density": {"method": "The volume that VASP's r²SCAN+rVV10 gave after the learned potential's quench.", "known_error": "It was 4% from the measured density (root mean square) in 45 oxide glasses and dense films.", "g_per_cm3": 6.97}, "thermal_conductivity": {"method": "Calculated by the harmonic theory of Allen and Feldman, in r²SCAN+rVV10 without spin, by our plane-wave PAW DFT code. That relaxed the cell's atoms again at its volume, to 0.003 eV/Å, and found its force constants by perturbation theory, at 500 eV and Γ. They were interpolated to 4×4×4 wavevectors, with the long-ranged forces of the Born charges. A mode's diffusivity sums its couplings to the others by the heat flux, and we gave that sum's delta function a Gaussian's standard deviation of 1.1 meV, which is four spacings of the lower half of the modes. The modes have Bose–Einstein statistics, and the structure is frozen at every temperature. Anharmonicity, the long free paths of sound waves, any electrons' heat and a film's interfaces are left out.", "known_error": "It usually reads low, and it failed its check on films. For about 55 bulk oxide glasses at room temperature, it gave a median 0.8 of the measured value, and 0.65 to 1.1 for eight in ten. About a quarter of those were measured as diffusivities, which we multiplied by our own heat capacities. For 19 oxide and nitride films the median was 0.8 too, but that range was 0.5 to 1.6, and it predicted the changes between one laboratory's films no better than assuming none. In–Zn and In–Ga–Zn oxides read 0.45 to 0.75, and no oxide of Hf or Zr could be checked. Other temperatures are nearly unchecked, and the cold values can be much lower still, as Si₃N₄'s was at 100 K.", "at_300_k_w_per_m_k": 0.857, "along_x_y_and_z_at_300_k_w_per_m_k": [0.841, 0.842, 0.887], "by_temperature_w_per_m_k": {"100 K": 0.422, "150 K": 0.587, "200 K": 0.707, "250 K": 0.793, "300 K": 0.857, "400 K": 0.939, "500 K": 0.985, "600 K": 1.01}}, "dielectric_response": {"method": "Perturbation theory in r²SCAN+rVV10 by our DFT code, on a shifted 2×2×2 mesh, with the ions' part from the harmonic modes at Γ. One soft mode can dominate that part in a cell.", "known_error": "These weren't themselves checked against measurements. In 356 oxide cells both constants were a median 2% above those of a method in VASP, whose static constant erred by about 25% against measured oxides. That one was 1.6 to 1.8 times too high for five of nine films with much La or Zr, and only 0.4 to 0.6 of the four highest measured constants, those of Nb₂O₅, SrTa₂O₆, LaLuO₃ and a bismuth borate.", "electronic_dielectric_constant": 4.55, "static_dielectric_constant": 20.7, "mean_born_charges_e": {"O": -2.54, "Ta": 6.07, "Zr": 5.46}}, "run_times": ["r²SCAN+rVV10 relaxation, perturbation theory with a field and Allen–Feldman sums in our DFT code (102 atoms): 593 s on 16 vCPUs (AMD EPYC)."]}